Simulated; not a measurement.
{"series": "Capture at the levels of v_Hf in polar orthorhombic HfO₂", "what_changes": "the charge", "about": "These values are gathered from the members' own records, and the series may have further members that aren't given here. A pair of members is compared in the methods that have both. The methods disagree on it if two put it in opposite orders, each by more than any stated margin, and it's otherwise too close to tell if one is within that margin. Signs are counted likewise. A percentage is null where the mean size is within the margin. Agreement between methods doesn't show that they're right.", "quantities": [{"quantity": "the level above the valence band, in eV", "methods_and_checks": ["DFT, in supercells of 120 to 224 sites, with the screened hybrid HSE06, r²SCAN with 1/ε∞ of exact exchange (DD-r²SCAN), the middle-range hybrid HISS and plain r²SCAN. Each has its own band edges and its own curves, along the line between the two charges' minima. A small v is a vacancy. HSE06's levels passed their lab check, missing 55 measured ones, mostly in Si, Ge and GaN, by 0.13 eV on average (10% of the gap), while HISS's and r²SCAN's failed it. HSE06's differences within a host missed by 0.14 eV, nearly their own mean size, its only three in oxides were about 0.4 eV too shallow, and no gate oxide or silicon nitride was checked."], "members": [{"member": "(0/-1)", "note": "Its own record has further notes.", "HSE06": 1.61, "DD-r²SCAN": 1.82, "HISS": 2.13, "r²SCAN": 0.7}, {"member": "(-1/-2)", "note": "Its own record has further notes.", "HSE06": 1.89, "DD-r²SCAN": 2.27, "HISS": 2.42, "r²SCAN": 1.09}, {"member": "(-3/-4)", "note": "-3 is never the stable charge. Its own record has further notes.", "HSE06": 1.91, "DD-r²SCAN": 2.38, "HISS": 2.53, "r²SCAN": 1.15}], "agreement": {"margin": 0.03, "all methods": {"on_each_member's_sign": {"disagree": 0}, "on_each_pair's_order": {"disagree": 0}}, "DD-r²SCAN against HSE06": {"on_each_member's_sign": {"disagree": 0}, "on_each_pair's_order": {"disagree": 0}, "mean_difference": 0.353, "mean_absolute_difference_as_percent_of_the_mean_size": 19.6, "mean_absolute_difference_in_changes_between_members_as_percent_of_their_mean_size": 86.7}, "HISS against HSE06": {"on_each_member's_sign": {"disagree": 0}, "on_each_pair's_order": {"disagree": 0}, "mean_difference": 0.557, "mean_absolute_difference_as_percent_of_the_mean_size": 30.9, "mean_absolute_difference_in_changes_between_members_as_percent_of_their_mean_size": 33.3}, "r²SCAN against HSE06": {"on_each_member's_sign": {"disagree": 0}, "on_each_pair's_order": {"disagree": 0}, "mean_difference": -0.823, "mean_absolute_difference_as_percent_of_the_mean_size": 45.7, "mean_absolute_difference_in_changes_between_members_as_percent_of_their_mean_size": 50.0}}}, {"quantity": "the mean of the two charges' relaxation energies, in eV", "methods_and_checks": ["DFT, in supercells of 120 to 224 sites, with the screened hybrid HSE06, r²SCAN with 1/ε∞ of exact exchange (DD-r²SCAN), the middle-range hybrid HISS and plain r²SCAN. Each has its own band edges and its own curves, along the line between the two charges' minima. A small v is a vacancy. These missed their lab check: 20 in HSE06, mostly in GaN, were too large by 0.17 eV on average (53% of their mean), as an offset and not a factor, though changes within a host were good to 28%."], "members": [{"member": "(0/-1)", "note": "Its own record has further notes.", "HSE06": 3.29, "DD-r²SCAN": 3.46, "HISS": 3.83, "r²SCAN": 2.6}, {"member": "(-1/-2)", "note": "Its own record has further notes.", "HSE06": 1.53, "DD-r²SCAN": 1.59, "HISS": 1.68, "r²SCAN": 1.2}, {"member": "(-3/-4)", "note": "-3 is never the stable charge. Its own record has further notes.", "HSE06": 1.53, "DD-r²SCAN": 1.64, "HISS": 1.74, "r²SCAN": 1.17}], "agreement": {"margin": 0.03, "all methods": {"on_each_member's_sign": {"disagree": 0}, "on_each_pair's_order": {"disagree": 0}}, "DD-r²SCAN against HSE06": {"on_each_member's_sign": {"disagree": 0}, "on_each_pair's_order": {"disagree": 0}, "mean_difference": 0.113, "mean_absolute_difference_as_percent_of_the_mean_size": 5.4, "mean_absolute_difference_in_changes_between_members_as_percent_of_their_mean_size": 6.2}, "HISS against HSE06": {"on_each_member's_sign": {"disagree": 0}, "on_each_pair's_order": {"disagree": 0}, "mean_absolute_difference_as_percent_of_the_mean_size": 14.2, "mean_absolute_difference_in_changes_between_members_as_percent_of_their_mean_size": 22.2}, "r²SCAN against HSE06": {"on_each_member's_sign": {"disagree": 0}, "on_each_pair's_order": {"disagree": 0}, "mean_difference": -0.46, "mean_absolute_difference_as_percent_of_the_mean_size": 21.7, "mean_absolute_difference_in_changes_between_members_as_percent_of_their_mean_size": 20.5}}}, {"quantity": "the classical barrier to capturing an electron, in eV, where the level is in the gap and the curves give one under 2.5", "methods_and_checks": ["DFT, in supercells of 120 to 224 sites, with the screened hybrid HSE06, r²SCAN with 1/ε∞ of exact exchange (DD-r²SCAN), the middle-range hybrid HISS and plain r²SCAN. Each has its own band edges and its own curves, along the line between the two charges' minima. A small v is a vacancy. These missed their lab check: half of 16 in HSE06 were 0.12 to 2.3 eV where the measured activation energy is under 0.09, so a high one doesn't show that the real capture is slow."], "members": [{"member": "(0/-1)", "note": "Its own record has further notes. HSE06's, HISS's and r²SCAN's rest on an extended curve.", "HSE06": 0.0, "HISS": 0.01, "r²SCAN": 0.0}, {"member": "(-1/-2)", "note": "Its own record has further notes."}, {"member": "(-3/-4)", "note": "-3 is never the stable charge. Its own record has further notes."}]}, {"quantity": "the classical barrier to capturing a hole, in eV, where the level is in the gap and the curves give one under 2.5", "methods_and_checks": ["DFT, in supercells of 120 to 224 sites, with the screened hybrid HSE06, r²SCAN with 1/ε∞ of exact exchange (DD-r²SCAN), the middle-range hybrid HISS and plain r²SCAN. Each has its own band edges and its own curves, along the line between the two charges' minima. A small v is a vacancy. These missed their lab check: half of 16 in HSE06 were 0.12 to 2.3 eV where the measured activation energy is under 0.09, so a high one doesn't show that the real capture is slow."], "members": [{"member": "(0/-1)", "note": "Its own record has further notes."}, {"member": "(-1/-2)", "note": "Its own record has further notes. HSE06's, DD-r²SCAN's, HISS's and r²SCAN's rest on an extended curve.", "HSE06": 0.03, "r²SCAN": 0.01}, {"member": "(-3/-4)", "note": "-3 is never the stable charge. Its own record has further notes. HSE06's, DD-r²SCAN's, HISS's and r²SCAN's rest on an extended curve.", "HSE06": 0.03, "r²SCAN": 0.09}]}]}